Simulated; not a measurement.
{"formula": "Cu3AsS4", "space_group": "I-42m", "property": "core-level shift in X-ray photoemission", "of": {"line": "Cu 2p", "reference": "copper, in space group 225"}, "method": {"name": "r²SCAN without spin–orbit coupling, with a core electron lifted to the Fermi level on one atom in a supercell of 64 atoms, and the valence electrons relaxed (ΔSCF). Our own script subtracts the reference crystal's result", "program": "VASP 6.6.1", "known_error": "In our tests on 43 lines of metals it missed the measured shifts by 0.3 eV on average, and Pd's and Pt's in intermetallics were about 0.6 too high."}, "notes": ["The sites of Cu are numbered as the structure lists them, and a value without a site is the mean over its atoms.", "A positive shift is a higher binding energy than the reference's. The initial-state part is from the level's depth in the ground state, and the screening part is positive where the hole is screened less well than in the reference. Satellites, vibrations and surfaces are left out.", "The level's depth is from the crystal's own cell, and the screening part from two runs of the supercell with the same settings, with the hole and without. There the hole's atom is a species of its own, and the others may have softer PAW files.", "The reference was calculated at its measured structure.", "The remaining notes are on the crystal's structure and ground state.", "r²SCAN puts Cu's and Ag's filled d levels too high, so such a compound's gap is typically 0.6 to 1.1 eV too narrow, and can close."], "structure": {"cell": {"a": 5.258, "c": 10.481}, "sites": [["Cu", "2a", 0, 0, 0], ["Cu", "4d", 0, 0.5, 0.25], ["As", "2b", 0, 0, 0.5], ["S", "8i", 0.2531, 0.2531, 0.1258]], "relaxed_in": "r²SCAN", "starting_structure": "a calculated one from the Materials Cloud three-dimensional crystals database, as copied in the data set Massive Atomic Diversity"}, "values": {"binding_energy_from_the_fermi_level_eV": 932.62, "binding_energy_shift_eV": -0.08, "initial_state_part_eV": -0.69, "screening_part_eV": 0.62, "binding_energy_from_the_fermi_level_by_site_eV": {"Cu1": 932.61, "Cu2": 932.63}, "binding_energy_shift_by_site_eV": {"Cu1": -0.09, "Cu2": -0.07}, "initial_state_part_by_site_eV": {"Cu1": -0.72, "Cu2": -0.68}, "screening_part_by_site_eV": {"Cu1": 0.63, "Cu2": 0.61}, "counted_from": "the Fermi level", "reference_counted_from": "the Fermi level"}, "ground_state": {"method": "r²SCAN", "program": "our DFT code", "energy_above_hull_meV_per_atom": 22, "magnetic_order": "none"}, "notes_on_the_results": {"notes": ["The supercell has few carriers with which to screen the hole at Cu1 and Cu2, and its Fermi level rises by 0.2 eV, so the energy may be too high by up to that much."]}, "run_times": {"this_property": ["VASP, r²SCAN ground state with its core levels, 2 runs: 18 s (1 atom, 26×26×26 k-mesh) and 48 s (8 atoms, 600 k-points) on 16 vCPUs.", "VASP, r²SCAN ΔSCF core-level binding energy from a ground state and a core-hole run, 3 runs: from 3.9 min (27 atoms, 4×4×4 k-mesh) to 13 min (64 atoms, 3×3×3 k-mesh) on 16 vCPUs, summing to 28 min.", "Together these used 7.6 vCPU-hours.", "Its runs, timed or not, include those on its reference."]}}